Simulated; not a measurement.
{"fragment": "Al(acac)(CH3)2", "formula": "AlC7H13O2", "abbreviations": {"acac": "acetylacetonate, C5H7O2"}, "face": "θ-CuAl₂(101)", "about": "Part of a network of reactions for the thermal atomic layer deposition of CuAl2 on itself. The slab was cut from the crystal at rev-vdW-DF2's lattice (a = 6.044, c = 4.870 Å), and is 6.3 Å thick, with its lowest 42% of atoms held and Al and Cu outermost. In rev-vdW-DF2 its surface energy is 20% above that of the lowest face that was tried, (001), at chemical potentials midway between those of the film's equilibria with its two neighbouring solids. In rev-vdW-DF2's tests of this slab with Cl, CO and an adatom, a finer k-mesh than the energies' moved an energy of adsorption by up to 0.03 eV (2.5%), a wider cell (where the site was the same) by 0.01 eV (1.1%), and more held layers by 0.11 eV (10.4%), where the percentages are of those energies' mean size. By rev-vdW-DF2's static energies this ending would take up more Al even at the film's Al-poor limit, so a lone fragment here binds to a face that would probably be partly covered. The film is taken to be this form of the crystal, though it may grow in another, or be amorphous.", "method": "Plane-wave PAW DFT. rev-vdW-DF2 made the structures and vibrations, from starts that learned potentials proposed, and r²SCAN+rVV10, optB88-vdW and RPBE are single points on those structures. optB88-vdW is close kin to rev-vdW-DF2, so their agreement shows little, and RPBE has no dispersion, so it binds large fragments too weakly. A star marks what is adsorbed. Each fragment is alone in its cell on a clean face, where a film that grows is crowded and rough. Energies are electronic, with no zero-point energy unless they say so. The slab is Al64Cu32, with its lowest 40 atoms held, in a cell of 1.88 nm² by 25 Å, with a dipole correction. Its k-mesh is 2×2 shifted for structures and 2×2 shifted for energies, which are extrapolated from a Gaussian smearing of 0.2 eV. Each energy had a search for lower electronic states. rev-vdW-DF2's also tested for a magnet, and the other methods have spin only where it found one. Free molecules and solids were relaxed in rev-vdW-DF2 too, in cells and meshes of their own, and each method has one cutoff for them and the slab. Atoms count as bonded within 1.22 times the sum of their covalent radii plus 0.1 Å, and hollows of different stacking aren't told apart. Wavenumbers are with the slab held still, so by the reduced mass the stretch of a bond to one of its atoms is too low, by up to about half where that atom is much the lighter.", "search": "The learned potential PET-MAD relaxed 112 starts, which were made by docking it at random sites. It then tried 96 changes to the lowest. Another learned potential relaxed 144 more starts. DFT relaxed 4 of the proposed structures.", "known_errors": ["Against 9 binding energies of H, O and small molecules on Ru, Rh and Ir, derived from measurements, the mean absolute error was 0.33 eV (29% of the mean size) in rev-vdW-DF2, 0.49 (43%) in r²SCAN+rVV10, 0.33 (29%) in optB88-vdW and 0.29 (25%) in RPBE. In rev-vdW-DF2, all of them were too strong. RPBE's error is mostly that of NH₃ and two alkanes, which it binds too weakly or not at all. In rev-vdW-DF2, 7 differences between them of over 0.2 eV (0.61 on average) were 25% off, and 100% had the right sign. So rev-vdW-DF2 missed our pass mark (0.2 eV and 25%, with differences under 50% off and 85% right in sign). Trends between faces are barely tested. No measured case had a halogen, a precursor or a large ligand, or was on Mo or a compound.", "In all 26 whole reactions that were checked against tabulated enthalpies (of metal halides, carbonyls and RuO₄), all four methods put the way from the gaseous precursor to the film too far uphill, by a mean 1.6 to 1.9 eV a molecule (47% to 57% of the mean size). Their spread doesn't show this error, and how it's shared among the steps is unknown.", "A random 75 early fragments were searched again, about three times as hard and from another seed. In rev-vdW-DF2 that found a state over 0.1 eV lower (3% of a mean formation energy) in 6 of them, by at most 0.8 eV. The larger ones among them had had about 50 to 65 starts on PET-MAD, where later ones have 112."], "first_starts_that_became_something_else_on_PET-MAD": {"Al(acac)(CH3)* + CH3*": 17}, "adsorption_energy_eV": {"reaction": "Al(acac)(CH3)2(g) → Al(acac)(CH3)2*", "rev-vdW-DF2": -1.16, "r²SCAN+rVV10": -1.32, "optB88-vdW": -1.31, "RPBE": 0.66, "range": "1.98 eV, 178% of their mean size (0.16 eV without RPBE)", "signs": "differ, but only by RPBE's"}, "formation_energy_eV": {"reaction": "Al(solid) + 7 CH4(g) + 2 H2O(g) → Al(acac)(CH3)2* + 9.5 H2(g)", "rev-vdW-DF2": 3.51, "r²SCAN+rVV10": 4.05, "optB88-vdW": 3.0, "RPBE": 6.45, "range": "3.45 eV, 81% of their mean size (1.05 eV without RPBE)", "signs": "agree"}, "desorption": {"about": "Whole, by detailed balance with an ideal gas, assuming that every collision sticks with no barrier, on 15 sites a nm². It may react sooner. The adsorbate's atoms vibrate harmonically on a rigid slab, with imaginary modes and those under 50 cm⁻¹ raised to that, which understates the entropy of what is loosely bound.", "°C": [200, 300, 400], "rev-vdW-DF2_zero_point_change_on_adsorbing_eV": -0.01, "free_energy_of_adsorption_at_10_Pa_eV": {"rev-vdW-DF2": [0.4, 0.72, 1.04], "r²SCAN+rVV10": [0.24, 0.56, 0.88], "optB88-vdW": [0.25, 0.58, 0.9]}, "log10_rate_constant_per_s": {"rev-vdW-DF2": [8.0, 10.1, 11.5], "r²SCAN+rVV10": [6.3, 8.7, 10.4], "optB88-vdW": [6.5, 8.8, 10.5], "range": [1.7, 1.4, 1.1]}, "unbound_at_this_structure_or_too_weakly_bound_for_a_rate_in": ["RPBE"]}, "in_rev-vdW-DF2": {"bonded": "C to 1 Cu; O to 1 Al (×2)", "bonds_to_the_slab_Å": {"C14–Cu(s)": [2.07], "O15–Al(s)": [1.84], "O23–Al(s)": [1.89]}, "own_bonds_Å": {"Al1–C2": 1.97, "Al1–C6": 1.97, "C10–C14": 1.52, "Al1–O15": 1.87, "C14–O15": 1.5, "C14–C16": 1.47, "C16–C18": 1.35, "C18–C19": 1.49, "Al1–O23": 1.93, "C18–O23": 1.42}, "bader_charge_e": -1.37, "bader_charges_e": {"Al1": 2.38, "C2": -0.7, "C6": -0.73, "C10": 0.04, "C14": 0.17, "O15": -1.41, "C16": -0.06, "C18": 0.35, "C19": 0.04, "O23": -1.44}, "work_function_eV": {"clean": 4.58, "with_it": 4.37}, "d_band_centre_of_the_bonded_atoms_when_clean_eV": -3.3, "largest_move_of_a_slab_atom_Å": 0.63, "wavenumbers_cm-1": "61 73 77 83 97 116 122 135 147 173 193 200 205 230 250 273 274 295 351 388 395 468 514 553 561 575 601 609 667 674 708 714 727 836 846 925 998 1005 1012 1039 1140 1172 1179 1194 1277 1352 1360 1377 1395 1402 1408 1411 1418 1421 1436 1600 2892 2904 2906 2923 2945 2973 2976 2980 2991 3004 3013 3024 3053", "poses_and_their_eV_above_it_on_the_structures_mesh": [["C to 1 Al; O to 1 Al (×2); C to 1 Cu", 0.0], ["C to 1 Cu; O to 1 Al (×2)", 0.0], ["C to 1 Cu (×2); O to 1 Al (×2); C to 1 Al", 0.32], ["C to 1 Al; C to 1 Cu; O to 1 Al", 0.32]], "structure_Å": "Al1 0.00 0.00 2.79; C2 0.12 -0.59 4.66; H3 0.49 -1.61 4.83; H4 -0.86 -0.51 5.15; H5 0.79 0.09 5.21; C6 -0.62 1.86 2.60; H7 -1.71 1.92 2.75; H8 -0.15 2.42 3.43; H9 -0.37 2.41 1.67; C10 3.22 -1.92 2.63; H11 4.03 -1.28 2.26; H12 3.00 -1.62 3.67; H13 3.60 -2.96 2.64; C14 1.98 -1.81 1.76; O15 1.54 -0.37 1.80; C16 0.91 -2.73 2.17; H17 1.28 -3.69 2.55; C18 -0.43 -2.57 2.20; C19 -1.41 -3.48 2.86; H20 -2.30 -3.64 2.24; H21 -0.96 -4.46 3.08; H22 -1.75 -3.03 3.81; O23 -0.99 -1.33 1.79; Cu(s) 2.34 -2.36 -0.21; Al(s) 2.05 0.18 0.12; Al(s) -1.83 -1.23 0.11"}, "run_times": ["a search for a fragment's poses with the learned potential PET-MAD (119 atoms): 1,001 s on 16 vCPUs (AMD EPYC).", "relaxations with a learned potential, and not DFT (119 atoms): 41 s on one shared H100.", "rev-vdW-DF2 relaxation of a slab, 5 runs (96 to 119 atoms): 142 to 595 s each on 16 vCPUs (AMD EPYC, Intel Xeon).", "rev-vdW-DF2 single point on a slab, with a search for lower electronic states, 4 runs (96 to 119 atoms): 40 to 200 s each on 16 vCPUs (AMD EPYC, Intel Xeon).", "r²SCAN+rVV10 single point on a slab, with a search for lower electronic states, 2 runs (96 to 119 atoms): 136 to 237 s each on 16 vCPUs (Intel Xeon).", "optB88-vdW single point on a slab, with a search for lower electronic states, 2 runs (96 to 119 atoms): 31 to 45 s each on 16 vCPUs (AMD EPYC).", "RPBE single point on a slab, with a search for lower electronic states, 2 runs (96 to 119 atoms): 27 to 36 s each on 16 vCPUs (AMD EPYC).", "rev-vdW-DF2 force constants of an adsorbate by finite differences in the DFT code, 4 runs (119 atoms): 1,058 to 1,955 s each on 16 vCPUs (Intel Xeon)."]}